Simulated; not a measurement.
{"formula": "SrCuCrTe3", "space_group": "P2_1/m", "property": "orbital make-up of the electronic states", "method": {"name": "r²SCAN+rVV10, with Löwdin's projections of the states", "program": "our DFT code", "known_error": "In our tests on 61 crystals, our DFT code and VASP agreed within 0.05 eV on a centre and 1 point on a share nine times in ten, but another choice of orbitals often changes a share by 10 to 60% of itself, and typically moves a centre by 0.1 eV, or by 0.3 for an early metal's d and 0.7 for a metal's p."}, "notes": ["Our DFT code projects the states on free atoms' orbitals, made orthogonal by Löwdin's method, and our own script averages over energy, so counts and shares are approximate.", "A shell's centre is the mean energy of the middle 80% of its filled states, over all its element's atoms, and its marks are the means around their 10% and 90% points. Its count includes its share of the bonds, so a formally empty shell has one too.", "Energies are from the valence-band top, and states are counted down to −12 eV, or −17 for Cr 3d, Te 5s and Te 5p. A shell may have gaps between its marks, so its centre is a mean and needn't be a level. Weight in a distant band can pull a mark far out, and the centre too.", "The shares of the highest filled and the lowest empty state are means over any states that are degenerate with them. Those within 0.3 eV can differ, since a flatter band nearby can outweigh that state.", "The rest of the states lies in shells that aren't named, such as most elements' outer s, or in no orbital, as between the atoms. Most metals' empty p shells aren't projected on, so their neighbours' counts and shares take in part of that weight.", "The empty d shell of Sr is projected on for the shares, and not for the counts.", "The d shell of Sr is wide enough to take in part of the neighbours' states, so its weight in the filled states can be too high.", "These states are calculated without spin–orbit coupling, which would split Te 5p, and could mix or swap the make-up of the band edges.", "The remaining notes are on the crystal's structure and ground state.", "The ground state's band edges weren't searched for again with spin–orbit coupling, so its gap with that may be too wide. The ground state's two gaps alone don't show whether spin–orbit coupling has inverted the bands.", "r²SCAN+rVV10 can choose the wrong magnetic order, or give one to a crystal that really has none."], "caution": "The crystal's structure or ground state is in some doubt; see the notes after the results.", "structure": {"cell": {"a": 8.383, "b": 4.172, "c": 9.373, "beta": 103.9}, "sites": [["Sr", "2e", 0.1892, 0.25, 0.2595], ["Cu", "2e", 0.0667, 0.25, 0.5746], ["Cr", "2e", 0.6668, 0.25, 0.1537], ["Te", "2e", 0.1199, 0.25, 0.869], ["Te", "2e", 0.5535, 0.25, 0.8537], ["Te", "2e", 0.748, 0.25, 0.4582]], "relaxed_in": "r²SCAN+rVV10", "starting_structure": "a calculated one from the Open Quantum Materials Database"}, "values": {"filled_shells": {"Cu 3d": {"electrons_per_atom": 9.8, "centre_eV": -2.76, "lower_mark_eV": -4.0, "upper_mark_eV": -1.5}, "Cr 3d": {"electrons_per_atom": 4.8, "centre_eV": -2.84, "lower_mark_eV": -4.6, "upper_mark_eV": -1.8}, "Te 5s": {"electrons_per_atom": 1.8, "centre_eV": -11.69, "lower_mark_eV": -12.4, "upper_mark_eV": -9.4}, "Te 5p": {"electrons_per_atom": 4.8, "centre_eV": -3.27, "lower_mark_eV": -5.2, "upper_mark_eV": -1.2}}, "shares_within_0.3_eV_of_the_valence_band_top_percent": {"Te 5p": 64, "Cu 3d": 25, "Sr 4d": 5, "Cr 3d": 4, "the rest": 2}, "shares_within_0.3_eV_of_the_conduction_band_bottom_percent": {"Cr 3d": 44, "Te 5p": 36, "Sr 4d": 7, "Te 5s": 6, "Cu 3d": 1, "the rest": 7}, "shares_of_the_highest_filled_state_percent": {"Te 5p": 70, "Cu 3d": 23, "Sr 4d": 4, "Cr 3d": 2, "the rest": 1}, "shares_of_the_lowest_empty_state_percent": {"Cr 3d": 49, "Te 5p": 25, "Sr 4d": 12, "Te 5s": 8, "Cu 3d": 1, "the rest": 5}}, "ground_state": {"method": "r²SCAN+rVV10", "program": "our DFT code", "energy_above_hull_meV_per_atom": 61, "magnetic_order": "antiferromagnetic"}, "notes_on_the_results": {"notes": ["The remaining notes are on the crystal's structure and ground state.", "Calculated moments can open a gap as narrow as this crystal's in one that is really a metal, as r²SCAN's do in TaSe₂, though a real gap may also be wider."]}, "run_times": {"this_property": ["Our DFT code, r²SCAN+rVV10 single point with density of states, 2 runs (24 atoms, 84 k-points, 312-point k-mesh for the density of states, spin-polarised): 5.3 to 5.4 min each on 16 vCPUs (AMD EPYC).", "Of these, the runs added for the analysis of the shells (methods run: r²SCAN+rVV10) used 85 vCPU-minutes.", "Of these, the runs added for the analysis of the band edges (methods run: r²SCAN+rVV10) used 86 vCPU-minutes.", "A calculation may also rest on runs that weren't added for it."]}}